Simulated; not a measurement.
{"formula": "Y4Pt2O", "space_group": "P2_1/m", "property": "relaxed structure and formation energy", "method": {"name": "r²SCAN", "program": "our DFT code", "known_error": "On alloys and other crystals with few anions or none in our tests, it missed measured formation enthalpies by 0.05 eV per atom and volumes by 1.5% on average. Its competing phases and elements may have used any of our builds. Put on one zero, their energies agreed within 0.13 meV per atom in nine of ten, but about one magnetic run in fifty ended in another state."}, "notes": ["A learned potential took the relaxation's first steps, and DFT finished it. No distortion of lower symmetry was looked for, except any that an order of spins or orbitals brings, so the crystal may be unstable against one.", "The values with spin–orbit coupling rest on a further run, with no atom moved. All the others leave it out. In our tests on six compounds, our DFT code and VASP differed by 0.01 eV per atom on average in the coupling's effect on the formation energy.", "The hull is built from a list of measured and predicted phases of these elements, in the same method. Most of those were relaxed by a learned potential and then loosely by DFT, which in a few left the potential's cell as it was.", "In our tests the cohesive energies of 22 transition metals missed by 0.4 eV per atom on average, and a compound carries its elements' errors in proportion.", "The states at the Fermi level are averaged over about 0.1 eV.", "A label such as Y1 counts that element's sites, in the structure's order.", "The formation energy is relative to hcp Y (ferromagnetic in r²SCAN, unlike the real metal; the moments lower that metal by about 40 meV per Y atom), fcc Pt and O₂ molecules.", "Our list of phases has no other structure of this formula, so none was compared."], "values": {"formation_energy_eV_per_atom": -1.68, "energy_above_hull_meV_per_atom": 71, "cohesive_energy_eV_per_atom": 6.06, "band_gap_eV": 0.0, "states_at_fermi_level_per_eV_per_atom": 0.69, "unenhanced_sommerfeld_coefficient_mJ_per_K2_per_mol_of_atoms": 1.62, "density_g_per_cm3": 7.72, "volume_Å3_per_atom": 23.4, "magnetic_order": "none", "formation_energy_with_spin_orbit_eV_per_atom": -1.663, "band_gap_with_spin_orbit_eV": 0.0, "states_at_fermi_level_with_spin_orbit_per_eV_per_atom": 0.76, "dimensions_of_bonding": 3, "is_polar": false, "nearest_neighbours_Å": {"Y–O": 2.2, "Y–Pt": 2.82}, "neighbours": {"Y1": "1 O at 2.21 Å, 4 Pt (1 at 2.82, 1 at 2.85 and 2 at 3.66 Å) and 3 Y (1 at 3.61 and 2 at 3.67 Å)", "Y2": "1 O at 2.20 Å, 4 Pt (1 at 2.82, 1 at 2.86 and 2 at 3.66 Å) and 3 Y (1 at 3.61 and 2 at 3.64 Å)", "Y3": "1 O at 2.20 Å, 4 Pt at 2.90 to 2.97 Å and 8 Y at 3.31 to 3.90 Å", "Pt1": "8 Y (6 at 2.82 to 2.95 and 2 at 3.66 Å) and 1 Pt at 3.67 Å", "Pt2": "8 Y (6 at 2.85 to 2.97 and 2 at 3.66 Å) and 1 Pt at 3.67 Å", "O": "4 Y (3 at 2.20 and 1 at 2.21 Å) [OY₄ tetrahedron, angles 98 to 113°]"}, "lowest_mixture_of_other_formulas": [{"formula": "Y5Pt3", "space_group": "P4/ncc", "share_of_atoms": 0.762, "formation_energy_eV_per_atom": -1.088, "structure_is_from": "Alexandria"}, {"formula": "Y2O3", "space_group": "Ia-3", "share_of_atoms": 0.238, "formation_energy_eV_per_atom": -3.871, "structure_is_from": "the Materials Project"}], "energy_above_that_mixture_meV_per_atom": 71}, "structure": {"cell": {"a": 6.607, "b": 6.846, "c": 7.546, "beta": 106.35}, "sites": [["Y", "2e", 0.0563, 0.25, 0.3775], ["Y", "2e", 0.072, 0.25, 0.9029], ["Y", "4f", 0.4917, 0.0082, 0.2513], ["Pt", "2e", 0.7219, 0.25, 0.0478], ["Pt", "2e", 0.7377, 0.25, 0.5652], ["O", "2e", 0.264, 0.25, 0.1936]], "relaxed_in": "r²SCAN", "before_relaxation": {"source": "a calculated one from the Alexandria database", "space_group": "P2_1/m", "cell": {"a": 6.646, "b": 6.844, "c": 7.614, "beta": 106.48}, "sites": [["Y", "2e", 0.0583, 0.25, 0.3784], ["Y", "2e", 0.0737, 0.25, 0.9027], ["Y", "4f", 0.4943, 0.007, 0.252], ["Pt", "2e", 0.7224, 0.25, 0.0479], ["Pt", "2e", 0.7394, 0.25, 0.5657], ["O", "2e", 0.2653, 0.25, 0.1942]]}}, "notes_on_the_results": {"notes": ["No lower state came from starting with parallel or opposed spins."]}, "run_times": {"relaxation_and_ground_state": ["The learned potential PET-MAD, first guess at the structure, which DFT may not use (14 atoms): 14 s on 4 vCPUs (AMD EPYC).", "Our DFT code, r²SCAN single point, 2 runs (14 atoms): 11 s (96 k-points, light settings) and 79 s (30 k-points, spin-polarised) on 4 vCPUs.", "Our DFT code, r²SCAN single point, 11 runs (14 atoms): from 14 s (280 k-points) to 49 s (96 k-points, spin-polarised, light settings) on 16 vCPUs, summing to 5.9 min.", "Our DFT code, r²SCAN relaxation (14 atoms, 120 k-points, 5 steps): 21 s on 16 vCPUs (Intel Xeon).", "Our DFT code, r²SCAN single point with band energies (14 atoms, 150 k-points, bands at 220 k-points): 26 s on 16 vCPUs (Intel Xeon).", "Our DFT code, r²SCAN single point with density of states (14 atoms, 60 k-points, 480-point k-mesh for the density of states): 10 s on 16 vCPUs (AMD EPYC).", "Our DFT code, r²SCAN+SOC single point with density of states (14 atoms, 60 k-points, 480-point k-mesh for the density of states): 49 s on 16 vCPUs (Intel Xeon).", "Together these used 2.2 vCPU-hours."]}}